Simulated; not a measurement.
{"formula": "Ga7BN8", "space_group": "Cm", "property": "barrier to an ion's migration", "of": {"ion": "Ga", "charge": 3, "mechanism": "interstitial", "path": "the easiest"}, "method": {"name": "a search for hops in the learned potential PET-MAD, which gave no path to be calculated in r²SCAN", "program": "UPET 0.3.1 and ASE 3.30", "known_error": "For insulators' own interstitials we have compared only four barriers with measurements, and plain r²SCAN was 0.2 to 0.4 eV too low for F in three fluorites, and 0.06 for Ag in AgBr."}, "notes": ["The search ran in the learned potential PET-MAD, in a supercell of 64 atoms that repeats every 9.6 Å, with the crystal's lattice held. The interstitial and its saddles were then relaxed again in a cell of 320 atoms (14.8 Å), whose energies are given. The potential has no notion of charge.", "Within one search, any second potential only recalculates the energies, with no atom moved, and its figures aren't given here.", "The remaining notes are on the crystal's structure and ground state.", "The gap in r²SCAN is typically 20 to 30% too narrow, by our tests."], "values": {"barrier_eV": null}, "structure": {"cell": {"a": 10.127, "b": 6.215, "c": 7.377, "beta": 133.1}, "sites": [["Ga", "2a", 0, 0, 0], ["Ga", "2a", 0.0972, 0, 0.6761], ["Ga", "2a", 0.5184, 0, 0.0025], ["Ga", "4b", 0.2661, 0.2506, 0.5136], ["Ga", "4b", 0.3446, 0.2446, 0.1737], ["B", "2a", 0.5934, 0, 0.6744], ["N", "2a", 0.3287, 0, 0.0038], ["N", "2a", 0.4301, 0, 0.6711], ["N", "2a", 0.792, 0, 0.9683], ["N", "2a", 0.9101, 0, 0.6752], ["N", "4b", 0.0777, 0.2775, 0.5267], ["N", "4b", 0.1548, 0.2452, 0.1754]], "relaxed_in": "r²SCAN", "starting_structure": "an ordered model of a disordered alloy, made by putting other elements into a structure from the Materials Project or the Crystallography Open Database and relaxing it with the learned potential PET-OMat"}, "ground_state": {"method": "r²SCAN", "program": "dft", "energy_above_hull_meV_per_atom": 136, "magnetic_order": "none"}, "notes_on_the_results": {"notes": ["No barrier is given, since in the learned potential PET-MAD the extra Ga takes a site of B and pushes that atom out, which would then move on in its place.", "The interstitial can rest in several forms. The lowest turned up only along one of the paths, and is at (0.14, 0.50, 0.67), with 1 B at 1.92 Å and 3 N at 1.95 Å (2 atoms of B and N have moved up to 1.4 Å). Form A, which is 0.28 eV higher, is at (0.20, 0.39, 0.73), with 1 B at 1.90 Å and 2 N at 1.95 Å.", "Energies are counted from the interstitial's lowest form. The lowest hops are one in which 2 atoms move together, by 3.60 and 3.09 Å, with its saddle at 0.64 eV (1.93 in the smaller cell); one in which 2 atoms move together, by 3.80 and 2.65 Å, at 0.84 eV (2.31 in the smaller cell); one in which 2 atoms move together, by 2.56 and 2.56 Å, at 1.01 eV (2.43 in the smaller cell); one of 1.35 Å along b, at 1.21 eV; one in which 2 atoms move together, by 5.72 and 2.33 Å, at 3.55 eV (4.86 in the smaller cell). Of 54 candidate hops, 9 were followed to a saddle.", "As the potential relaxes them, without DFT, the hops that it followed to a saddle cross the crystal along ⟨110⟩ at 0.64 eV, which fails a check and may be far off. That figure doesn't count as a value. Halfway along, and roughly relaxed by the potential in the smaller cell, one hop whose saddle wasn't reached lies at 2.17 eV. The search broke down there, so that is no result. Its band had its highest image at 42.22 eV when given up, which is no result either. Every barrier, place, length and energy here, but the perfect crystal's, comes from structures that the learned potential relaxed and DFT didn't."]}, "run_times": {"this_property": ["The learned potential PET-MAD, relaxations and nudged elastic bands for an interstitial's hops (65 atoms, at least 9 paths, minima and saddles relaxed again with 321 atoms): 2.0 h on 16 vCPUs (AMD EPYC)."]}}